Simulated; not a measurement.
{"formula": "NaNdSe2", "space_group": "R-3m", "property": "lattice thermal conductivity", "of": {"temperature_K": 300}, "method": {"name": "the phonons' Boltzmann equation with three-phonon, four-phonon and isotope scattering, and wave-like tunnelling between branches, on forces from r²SCAN+rVV10", "program": "Our DFT code, phono3py 4.13 and FourPhonon 1.3, with our own scripts for the force constants", "known_error": "In our test of r²SCAN near 300 K on 44 crystals that are bonded in three dimensions, it lay typically 13% above single crystals' measured values and 50% above polycrystals', and one in ten was off by a factor of 2."}, "notes": ["The crystal is taken as perfectly ordered, and any mixing of its elements on one kind of site, as in a solid solution, would usually lower the conductivity, and greatly if their masses differ widely.", "The conductivity is a mean over directions, for the perfect lattice as it is at 0 K, whether or not that survives to this temperature.", "The force constants were fitted to the forces in 108 randomly displaced supercells, with Born charges found by perturbation theory in our DFT code with r²SCAN.", "The strongest bonds set the cubic forces' share, which says little of a loosely held atom.", "The carriers' medians are weighted by the heat that each mode carries, and that of the free path needn't be the product of the other two. These medians follow whichever modes still carry the heat, so more scattering can raise them.", "The carriers' speed along a direction is only its part that way, and the figures that name no direction are of the mean.", "Branches are counted from the lowest at each wavevector.", "The phonons' mesh has 3,249 wavevectors, and a listed mode's share of the heat is that of all its equivalent wavevectors together. The modes nearest Γ also stand for the longer waves that the mesh misses, so their shares, and those of the lowest frequencies, depend on the mesh.", "Tunnelling between branches is in the conductivity, and is left out of the shares of the heat and of the medians.", "The 4f levels of Nd, which scatter phonons and hold heat in a real crystal, are left out.", "Wavevectors q are in the reciprocal axes of the conventional cell.", "Our tests of these vibrations against measurement had no crystal with a partly filled 4f shell in the core.", "The remaining notes are on the crystal's structure and ground state.", "Nd is calculated as trivalent, with its 4f electrons held in the core, so their moment and levels are left out. Its PAW file is pslibrary's, regenerated with an added f projector that was set by agreement with VASP.", "The gap in r²SCAN+rVV10 is usually too narrow, but the 4f levels that are left out, above all Pr's and Tb's, can really lie inside a wide gap, and make the real one narrower still."], "structure": {"cell": {"a": 4.248, "c": 20.638}, "sites": [["Na", "3a", 0, 0, 0], ["Nd", "3b", 0, 0, 0.5], ["Se", "6c", 0, 0, 0.2468]], "relaxed_in": "r²SCAN+rVV10", "starting_structure": "a calculated one from the Materials Project"}, "values": {"conductivity_W_per_m_K": 3.5, "conductivity_by_axis_W_per_m_K": {"a": 4.5, "b": 4.5, "c": 1.5}, "isotopically_pure_conductivity_W_per_m_K": 3.6, "conductivity_in_100_nm_grains_W_per_m_K": 2.8, "conductivity_by_axis_within_one_100_nm_grain_W_per_m_K": {"a": 3.6, "b": 3.6, "c": 1.1}, "frequency_below_which_heat_is_carried_in_100_nm_grains_cm-1": {"50%": 69, "90%": 138}, "percent_of_heat_by_the_lowest_three_branches_in_100_nm_grains": 83, "lattice_thermal_diffusivity_mm2_per_s": 2.4, "isochoric_heat_capacity_MJ_per_m3_K": 1.49, "heat_carriers": {"median_free_path_nm": 20, "median_speed_km_per_s": 1.8, "median_lifetime_ps": 11, "percent_of_heat_capacity_that_carries_half_the_heat": 4.4}, "heat_carriers_along_the_best_direction": {"median_speed_km_per_s": 1.5, "median_lifetime_ps": 11, "percent_of_heat_capacity_that_carries_half_the_heat": 2.8}, "heat_carriers_along_the_worst_direction": {"median_speed_km_per_s": 1.1, "median_lifetime_ps": 12, "percent_of_heat_capacity_that_carries_half_the_heat": 1.0}, "frequency_below_which_heat_is_carried_cm-1": {"50%": 66, "90%": 133}, "percent_of_heat_by_frequency_cm-1": {"0 to 20": 6, "20 to 40": 16, "40 to 60": 22, "60 to 80": 25, "80 to 100": 17, "100 to 120": 2, "120 to 140": 5, "140 to 160": 3, "over 160": 5}, "percent_of_heat_by_branch": {"1": 17, "2": 33, "3": 36, "4": 2, "5": 1, "6": 2, "7 to 12": 9}, "modes_that_carry_the_most_heat": [{"branch": 3, "at": "q = (1/19, 0, 0)", "equivalent_wavevectors": 6, "frequency_cm-1": 20, "speed_km_per_s": 4.3, "lifetime_ps": 38, "percent_of_heat": 2.4}, {"branch": 1, "at": "q = (1/19, 0, 1/3)", "equivalent_wavevectors": 6, "frequency_cm-1": 15, "speed_km_per_s": 2.1, "lifetime_ps": 120, "percent_of_heat": 1.7}, {"branch": 2, "at": "q = (2/19, 0, 1/3)", "equivalent_wavevectors": 6, "frequency_cm-1": 25, "speed_km_per_s": 2.1, "lifetime_ps": 98, "percent_of_heat": 1.1}, {"branch": 2, "at": "q = (1/19, 0, 0)", "equivalent_wavevectors": 6, "frequency_cm-1": 12, "speed_km_per_s": 2.5, "lifetime_ps": 44, "percent_of_heat": 1.0}, {"branch": 1, "at": "q = (0, 1/19, 1/3)", "equivalent_wavevectors": 6, "frequency_cm-1": 16, "speed_km_per_s": 2.1, "lifetime_ps": 63, "percent_of_heat": 1.0}, {"branch": 2, "at": "q = (1/19, 0, 1/3)", "equivalent_wavevectors": 6, "frequency_cm-1": 15, "speed_km_per_s": 2.1, "lifetime_ps": 64, "percent_of_heat": 0.9}, {"branch": 3, "at": "q = (0, 0, 1/3)", "equivalent_wavevectors": 2, "frequency_cm-1": 18, "speed_km_per_s": 3.2, "lifetime_ps": 59, "percent_of_heat": 0.9}, {"branch": 3, "at": "q = (0, 1/19, 1/3)", "equivalent_wavevectors": 6, "frequency_cm-1": 26, "speed_km_per_s": 3.5, "lifetime_ps": 18, "percent_of_heat": 0.8}], "heat_capacity_weighted_anharmonic_linewidth_percent_of_frequency": 1.9, "cubic_forces_at_classical_thermal_displacements_percent_of_harmonic": 22, "four_phonon_percent_of_heat_carrying_phonons_scattering": 13, "tunnelling_percent_of_conductivity": 3}, "ground_state": {"method": "r²SCAN+rVV10", "program": "our DFT code", "energy_above_hull_meV_per_atom": 0, "magnetic_order_without_4f_moments": "none"}, "notes_on_the_results": {"notes": ["The conductivity would be 22% higher without four-phonon scattering, and unchanged in the relaxation-time approximation.", "Our own correction for the longest sound waves, which phono3py's mesh samples poorly, gives 4% of the conductivity.", "The grains' walls are taken to scatter every phonon. The conductivity in grains includes 0.10 W/(m K) of tunnelling, which was calculated again with the walls' scattering added to the modes' widths. The values by axis within one grain include tunnelling.", "By the fitted force constants, the lowest optical mode at Γ is 110 cm⁻¹, moving the atoms mostly perpendicular to c, with 47% of its kinetic energy on Nd, 35% on Na and 18% on Se; and the lowest mode of the waves that double the cell, at q = (0, 0, 3/2), is 37 cm⁻¹, moving the atoms mostly perpendicular to c, with 57% of its kinetic energy on Nd and 43% on Se. Under 40 cm⁻¹ the fit can be off by tens of cm⁻¹, and can hide a weak instability. A mode can be low because its atoms are heavy, so these shares needn't show which atom is held most loosely.", "A separate calculation of its harmonic spectrum, by frozen waves, found no imaginary mode at its own wavevectors."]}, "run_times": {"this_property": ["Drawing of randomly displaced supercells: 1 s on 4 vCPUs (AMD EPYC).", "Our DFT code, r²SCAN+rVV10 single point, 54 runs: from 10 s (32 atoms, 2×2×2 k-mesh) to 25 s (32 atoms, 24 k-points) on 16 vCPUs (AMD EPYC), summing to 11 min.", "Our DFT code, r²SCAN+rVV10 single point, 58 runs: from 10 s (16 atoms, 2×2×2 k-mesh) to 28 s (28 atoms, 2×2×2 k-mesh) on 4 vCPUs (AMD EPYC), summing to 19 min.", "Our DFT code, r²SCAN DFPT permittivity and Born charges with their ground state (4 atoms, 196 k-points, 256-point k-mesh for the field's response in a reduced basis, 1,944-point k-mesh for the sum of the electric susceptibility): 3.2 min on 4 vCPUs (AMD EPYC).", "phono3py and FourPhonon, phonon Boltzmann transport with three-phonon scattering and randomly sampled four-phonon processes, after a fit of force constants to given forces (4 atoms, 3,249 three-phonon q-points): 2.5 min on 16 vCPUs (Intel Xeon).", "Together these used 5.2 vCPU-hours."]}}